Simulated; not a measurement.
{"formula": "PbSe", "space_group": "Fm-3m", "property": "Raman spectrum", "method": {"name": "harmonic modes at Γ, from force constants by displacements in r²SCAN+rVV10, and Born charges by perturbation theory in r²SCAN", "program": "The DFT code, with our own scripts for the modes and their symmetries", "known_error": "In our tests on 40 insulators, half of 110 measured Raman lines were met within 1.4%, and nine in ten within 7%."}, "notes": ["The vibrations are calculated without spin–orbit coupling, which can shift them with such heavy atoms.", "The remaining notes are on the crystal's structure and ground state.", "Without spin–orbit coupling, the gap in r²SCAN+rVV10 of a compound of Pb, Bi or Po can be far wider than the real one, as it is in PbTe and Bi₂Te₃.", "With spin–orbit coupling a gap in r²SCAN+rVV10 is usually too narrow, so it needn't be nearer the real one than the gap without."], "values": {"lines_allowed_by_symmetry": 0, "strongest_line_cm-1": null, "strongest_line_percent_of_area": null, "strongest_line_efficiency_1e-9_per_cm_per_sr": 0, "total_efficiency_1e-9_per_cm_per_sr": 0, "lines": [], "optical_modes_by_where_symmetry_allows_them": {"infrared": "T1u"}, "mean_electronic_permittivity": 17.59}, "measured": ["Measured: electronic permittivity 22.9.", "Measured: electronic permittivity 22.9 (298 K)."], "structure": {"cell": {"a": 6.14}, "sites": [["Pb", "4a", 0, 0, 0], ["Se", "4b", 0.5, 0.5, 0.5]], "relaxed_in": "r²SCAN+rVV10", "starting_structure": "a calculated one from the Materials Project"}, "ground_state": {"method": "r²SCAN+rVV10", "program": "dft", "energy_above_hull_meV_per_atom": 0, "magnetic_order": "none"}, "notes_on_the_results": {"notes": ["There is no first-order Raman line. Weaker scattering by pairs of phonons isn't calculated.", "A separate calculation of its harmonic spectrum, by frozen waves, found no imaginary mode at its own wavevectors.", "The remaining notes are on the crystal's structure and ground state.", "The crystal's relaxation began in space group Pnma with 8 atoms in the primitive cell, and ended within 0.03 Å of the higher symmetry of space group Fm-3m.", "An estimate puts this formula's other structure higher. It rests on a stored DFT result in the DFT code's r²SCAN+rVV10."]}, "run_times": {"this_property": ["r²SCAN+rVV10 finite-difference Γ-point phonons with their ground state, 2 runs (2 atoms): 17 s (9×9×9 k-mesh) and 36 s (14×14×14 k-mesh) on 4 vCPUs (Intel Xeon).", "r²SCAN DFPT permittivity and Born charges with their ground state (2 atoms, 9×9×9 k-mesh, further k-points of its own for the field's response): 14 s on 4 vCPUs (AMD EPYC).", "Together these used 4.5 vCPU-minutes."]}}